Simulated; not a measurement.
{"formula": "RbTaCl6", "space_group": "C2/c", "property": "Bader charges", "method": {"name": "r²SCAN+rVV10, with Bader's analysis of the density", "program": "our DFT code", "known_error": "In our tests on over 100 crystals, our DFT code's and VASP's mean charges of an element differed by 0.01 e in the median, and by about 0.3 e at most, in perchlorates, where our DFT code's match a calculation with all the electrons."}, "notes": ["A Bader charge is not an oxidation state: in a salt it's usually smaller, and in an alloy it also counts how the atoms share the space.", "Our own script averages the atoms' charges, and gives any maximum of the density on a bond between two like atoms of a non-metal or metalloid to those atoms.", "The values leave out spin–orbit coupling.", "The remaining notes are on the crystal's structure and ground state.", "The gap of a halide in r²SCAN+rVV10 is typically 25 to 35% too narrow, by our tests."], "values": {"mean_charges_e": {"Rb": 0.89, "Ta": 2.62, "Cl": -0.59}, "mean_basin_volumes_Å3": {"Rb": 27.7, "Ta": 10.7, "Cl": 29.2}}, "structure": {"cell": {"a": 11.859, "b": 6.144, "c": 11.963, "beta": 101.55}, "sites": [["Rb", "4e", 0, 0.0983, 0.25], ["Ta", "4c", 0.25, 0.25, 0], ["Cl", "8f", 0.0782, 0.4004, 0.8945], ["Cl", "8f", 0.147, 0.0618, 0.5351], ["Cl", "8f", 0.214, 0.413, 0.1678]], "relaxed_in": "r²SCAN+rVV10", "starting_structure": "a calculated one from the Materials Project"}, "ground_state": {"method": "r²SCAN+rVV10", "program": "our DFT code", "energy_above_hull_meV_per_atom": 0, "magnetic_order": "none"}, "run_times": {"this_property": ["Our DFT code, r²SCAN+rVV10 single point with Bader charges (16 atoms, 98 k-points): 8 s on 16 vCPUs (AMD EPYC)."]}}